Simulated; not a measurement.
{"formula": "Dy2OSeF2", "space_group": "P6_3/m", "property": "band gap", "method": {"name": "HSE06, without phonons or spin–orbit coupling", "program": "our DFT code", "known_error": "In our tests on six semiconductors with 4f electrons in the core, HSE06's gap was narrower than the measured one, mostly an edge of absorption, by 0.35 eV on average and by up to 0.6."}, "notes": ["Real 4f levels can lie within the gap, and absorb light below it.", "Coordinates of k are in the reciprocal axes of the conventional cell.", "The remaining notes are on the crystal's structure and ground state.", "Dy is calculated as trivalent, with its 4f electrons held in the core, so their moment and levels are left out. Its PAW file is pslibrary's, regenerated with an added f projector that was set by agreement with VASP."], "values": {"band_gap_eV": 3.85, "gap_type": "direct", "valence_top_at": "Γ", "conduction_bottom_at": "Γ", "least_direct_gap_eV": 3.85}, "structure": {"cell": {"a": 13.295, "c": 3.715}, "sites": [["Dy", "6h", 0.0553, 0.2887, 0.25], ["Dy", "6h", 0.1168, 0.6029, 0.25], ["O", "6h", 0.4266, 0.0143, 0.25], ["Se", "6h", 0.4871, 0.281, 0.25], ["F", "6h", 0.0663, 0.7521, 0.25], ["F", "6h", 0.2073, 0.1059, 0.25]], "relaxed_in": "r²SCAN", "starting_structure": "a calculated one from the Materials Project"}, "ground_state": {"method": "r²SCAN", "program": "our DFT code", "energy_above_hull_meV_per_atom": 0, "band_gap_eV": 3.36, "magnetic_order_without_4f_moments": "none"}, "notes_on_the_results": {"notes": ["The valence bands are as high at a point near k = (0.28, 0, 0), to within 0.01 eV."]}, "run_times": {"this_property": ["Our DFT code, HSE06 single point with band energies (36 atoms, 20 k-points, bands at 6 k-points): 14 min on 16 vCPUs (AMD EPYC)."]}}